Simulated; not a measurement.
{"formula": "Y2O2(CN2)", "space_group": "P6_3/mmc", "property": "quasiparticle band gap", "method": {"name": "G₀W₀ from r²SCAN, without phonons or spin–orbit coupling, but for the values that name the coupling", "program": "dft", "known_error": "In our tests on 25 oxides such as SnO₂, CaO and LaAlO₃, G₀W₀ from r²SCAN missed 12 measured band gaps by 0.4 eV on average, either way, and lay 0.3 above 13 edges of absorption."}, "notes": ["For the gap with spin–orbit coupling, each band edge is moved as the coupling moves it in r²SCAN.", "Excitons absorb light below this gap: by some tens of meV in a covalent semiconductor, by up to several tenths of an eV in an oxide, and by 1 to 4 eV where molecular ions or separate groups, such as NO₂⁻ or VO₄³⁻, hold them.", "The DFT code gives the quasiparticle levels, and our own scripts extrapolate them in plane waves and k-points and interpolate them onto a denser mesh of k-points.", "Coordinates of k are in the reciprocal axes of the conventional cell."], "caution": "Some of these results are doubtful; see the notes after them.", "values": {"band_gap_eV": 5.92, "gap_type": "indirect, but nearly direct", "valence_top_at": "near k = (0.06, 0.05, 0)", "conduction_bottom_at": "Γ", "least_direct_gap_eV": 5.97, "least_direct_gap_at": "Γ", "numerical_error_eV": 0.09, "quasiparticle_weight_at_valence_top": 0.79, "quasiparticle_weight_at_conduction_bottom": 0.85, "gap_between_the_same_states_in_r²SCAN_eV": 4.35, "gap_between_the_same_states_with_bare_exchange_eV": 12.0, "band_gap_with_spin_orbit_eV": 5.92, "least_direct_gap_with_spin_orbit_eV": 5.95}, "structure": {"cell": {"a": 3.707, "c": 16.368}, "sites": [["Y", "4f", "1/3", "2/3", 0.0887], ["C", "2b", 0, 0, 0.25], ["O", "4f", "1/3", "2/3", 0.5516], ["N", "4e", 0, 0, 0.175]], "relaxed_in": "r²SCAN", "starting_structure": "a calculated one from the Materials Project"}, "ground_state": {"method": "r²SCAN", "program": "dft", "energy_above_hull_meV_per_atom": 0, "band_gap_eV": 4.35, "magnetic_order": "none"}, "notes_on_the_results": {"notes": ["Those differ slightly, which adds to the error of any difference between the runs, and can by itself fail a check.", "At their nearest, the two edges' k-points lie 0.19 Å⁻¹ apart.", "Other k-points, in another valley or along a flat band, lie so near an edge in energy that whether the gap is direct is too close to tell. Taken at face value, the valence band is 0.05 eV lower at A than at a point near k = (0.06, 0.05, 0).", "On 25 k-points, with the screening and the empty bands cut off at 100 eV, G₀W₀'s gap is an unconverged 5.38 eV. Extrapolating the mesh, from 16 and 25 points, changes that by 0.00 eV. Extrapolating the basis, by runs with harder PAW files and cutoffs of up to 260 eV on a coarser mesh, and by a remainder that is fitted to higher cutoffs in small cells, changes it by +0.54 eV. An edge lies between the mesh's points, where the correction is interpolated. The numerical error is about ±0.09 eV, mostly from the basis.", "Spin–orbit coupling changes r²SCAN's gap by under 0.02 eV."]}, "run_times": {"this_property": ["G₀W₀@r²SCAN quasiparticle energies with their ground state, 3 runs (14 atoms, 490 bands, 100 eV screening cutoff): from 14 s (9 k-points) to 31 s (25 k-points) on 4 vCPUs, summing to 67 s.", "G₀W₀@r²SCAN quasiparticle energies with their ground state, 2 runs (14 atoms, 9 k-points): 1.9 min (524 bands, 105 eV screening cutoff) and 4.4 min (986 bands, 165 eV screening cutoff) on 4 vCPUs (AMD EPYC).", "G₀W₀@r²SCAN quasiparticle energies with their ground state (14 atoms, 9 k-points, 1,903 bands, 260 eV screening cutoff): 9.1 min on 16 vCPUs (Intel Xeon).", "r²SCAN single point with band energies, 2 runs (14 atoms, 72 k-points): 13 s (bands at 8 k-points) and 13 s (bands at 3 k-points) on 4 vCPUs (Intel Xeon).", "r²SCAN+SOC single point with band energies (14 atoms, 72 k-points, with a search for the band edges over many further k-points): 9 s on 16 vCPUs (Intel Xeon).", "Together these used 3.0 vCPU-hours."]}}